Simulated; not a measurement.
{"formula": "Rb5K3H8", "space_group": "R-3m", "property": "effective masses", "method": {"name": "r²SCAN+rVV10 without spin–orbit coupling or phonons, as the bare bands' conductivity masses, averaged over each edge's carriers at 300 K", "program": "The DFT code and BoltzTraP2 26.3.1", "known_error": "In our tests against HSE06 with spin–orbit coupling, r²SCAN's mean masses were 8% off for the electrons of 12 semiconductors and 13% off for the holes of nine, which were mostly too light."}, "notes": ["A carrier's mass is the harmonic mean over directions.", "The distance to the next band is the least at one k-point, among the states within 0.1 eV of the edge.", "Spin–orbit coupling splits a degenerate valence top, and can make the holes' density-of-states mass lighter.", "The remaining notes are on the crystal's structure and ground state.", "The gap in r²SCAN+rVV10 is typically 20 to 30% too narrow, by our tests."], "structure": {"cell": {"a": 8.235, "c": 20.221}, "sites": [["Rb", "3a", 0, 0, 0], ["Rb", "3b", 0, 0, 0.5], ["Rb", "9d", 0.5, 0, 0.5], ["K", "9e", 0.5, 0, 0], ["H", "6c", 0, 0, 0.2541], ["H", "18h", 0.1638, 0.8362, 0.5862]], "relaxed_in": "r²SCAN+rVV10", "starting_structure": "a calculated one from the Alexandria database"}, "values": {"electron_mass_mₑ": 0.53, "electron_masses_by_direction_mₑ": {"in the ab plane": 0.55, "along c": 0.48}, "electron_density_of_states_mass_mₑ": 0.72, "effective_density_of_conduction_states_at_300_K_per_cm3": 1.5e+19, "conduction_bottom_at": "Γ", "distance_to_the_next_conduction_band_eV": 0.0, "hole_mass_mₑ": 1.5, "hole_masses_by_direction_mₑ": {"in the ab plane": 1.5, "along c": 1.6}, "hole_density_of_states_mass_mₑ": 2.8, "effective_density_of_valence_states_at_300_K_per_cm3": 1.2e+20, "valence_top_at": "Γ", "distance_to_the_next_valence_band_eV": 0.0}, "ground_state": {"method": "r²SCAN+rVV10", "program": "dft", "energy_above_hull_meV_per_atom": 5, "magnetic_order": "none"}, "notes_on_the_results": {"notes": ["Two bands meet at the valence top, to within 5 meV."]}, "run_times": {"this_property": ["r²SCAN+rVV10 single point with band energies (16 atoms, 3×3×3 k-mesh, bands at 19 k-points): 8 s on 4 vCPUs (Intel Xeon).", "r²SCAN+rVV10 single point with band energies, 5 runs (16 atoms, 3×3×3 k-mesh): from 7 s (bands at 113 k-points) to 16 s (bands at 320 k-points) on 16 vCPUs, summing to 52 s.", "BoltzTraP2, band interpolation and Boltzmann transport (16 atoms, 10 bands, 415 irreducible k-points): 9 s on 4 vCPUs (Intel Xeon).", "Together these used 15 vCPU-minutes."]}}